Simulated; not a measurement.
{"formula": "Pd6AuBi", "space_group": "P4/mmm", "property": "plasma frequency and Fermi velocity", "method": {"name": "r²SCAN", "program": "The DFT code and BoltzTraP2 26.3.1", "known_error": "In our tests on 28 metals, its plasma frequencies missed the measured ones by 13% in the median and were mostly too high, most of all in the magnets Fe and FeSn, at 1.7 and 2.6 times the measured."}, "notes": ["BoltzTraP2 interpolated the bands from 384 irreducible k-points. The sums over the Fermi surface are at 300 K, without spin–orbit coupling. The plasma frequency is Drude's, unscreened. All electrons are taken to have one mean free path λ, which isn't calculated. Correlations that make electrons heavier are left out."], "caution": "The crystal's structure or ground state is in some doubt; see the notes after the results.", "structure": {"cell": {"a": 5.644, "c": 4.101}, "sites": [["Pd", "2e", 0, 0.5, 0.5], ["Pd", "4j", 0.2468, 0.2468, 0], ["Au", "1b", 0, 0, 0.5], ["Bi", "1d", 0.5, 0.5, 0.5]], "relaxed_in": "r²SCAN", "starting_structure": "a calculated one from the Alexandria database"}, "values": {"plasma_frequency_eV": 3.93, "rms_fermi_velocity_1e5_m_per_s": 3.61, "resistivity_times_mean_free_path_1e-16_ohm_m2": 13.6, "lowest_plasma_frequency_eV": 3.85, "highest_plasma_frequency_eV": 3.97, "resistivity_times_mean_free_path_along_best_axis_1e-16_ohm_m2": 13.2, "resistivity_times_mean_free_path_along_worst_axis_1e-16_ohm_m2": 14.4}, "ground_state": {"method": "r²SCAN", "program": "dft", "energy_above_hull_meV_per_atom": 10, "magnetic_order": "none"}, "notes_on_the_results": {"notes": ["The plasma frequency is 3.97 eV in the ab plane and 3.85 along c, with a root mean square of 3.93. On their own k-mesh, these sums have 0.74 states per eV and atom at the Fermi level.", "The resistivity times λ is 13.2 × 10⁻¹⁶ Ω m² in the ab plane and 14.4 along c, with a harmonic mean of 13.6.", "The remaining notes are on the crystal's structure and ground state.", "The crystal lies 10 meV per atom above another structure of this formula, one from our own calculations in space group Fm-3m."]}, "run_times": {"this_property": ["r²SCAN single point with band energies, 2 runs (8 atoms, 350 k-points): 14 s (bands at 69 k-points) and 24 s (bands at 164 k-points) on 4 vCPUs (AMD EPYC).", "r²SCAN single point with band energies, 3 runs (8 atoms, 350 k-points): from 10 s (bands at 384 k-points) to 14 s (bands at 320 k-points) on 16 vCPUs (AMD EPYC), summing to 38 s.", "BoltzTraP2, band interpolation and Boltzmann transport, 3 runs (8 atoms, 8 bands): from 6 s (69 irreducible k-points) to 8 s (164 irreducible k-points) on 4 vCPUs (Intel Xeon), summing to 21 s.", "Together these used 14 vCPU-minutes."]}}